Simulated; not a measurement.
{"series": "Reduction of W(VI) with 1 × L, at a net charge of −1, to W(V), with no proton", "what_changes": "the ligand L", "about": "These values are gathered from the members' own records, and the series may have further members that aren't given here. A pair of members is compared in the methods that have both. The methods disagree on it if two put it in opposite orders, each by more than any stated margin, and it's otherwise too close to tell if one is within that margin. Signs are counted likewise. A percentage is null where the mean size is within the margin. Agreement between methods doesn't show that they're right.", "quantities": [{"quantity": "standard potential against the hydrogen electrode, in V, with 12 outer waters", "methods_and_checks": ["Single points in def2-TZVPD and SMD water, with any CCSD(T) in a local approximation (DLPNO) and near its basis limit, on B3LYP-D4's structures and vibrations of the lowest forms that a learned potential proposed, at 25 °C. Any CCSD(T) has ωB97M-V's outer waters. All methods share their arrangements, which scatter by about 6 kJ/mol a solute, so small differences between members may be chance. Against 76 potentials that were measured, or follow from measured constants, ωB97M-V's values with 12 outer waters were 0.20 V off on average (34% of their mean size), with a mean error of +0.12. The other methods' average misses were: PBE0-D3(BJ) 0.19, r²SCAN-D4 0.31, CCSD(T) 0.08 (on 12). Between like-charged cases that differ only in the ion or the ligand, the 104 changes were off by 35% of their measured mean size, and 96% of the 83 of 0.2 V or more had the right sign. Within one oxidation state, the 46 changes were off by 14% of their measured mean size, and 100% of the 35 of 0.2 V or more had the right sign. The check of ωB97M-V, whose marks were 0.3 V, 50% and 85%, was passed."], "members": [{"member": "chloride", "note": "[WO₂Cl(OH)₂(H₂O)]⁻ + e⁻ ⇌ [WOCl(OH)₄]²⁻.", "ωB97M-V": -0.87, "PBE0-D3(BJ)": -0.92, "r²SCAN-D4": -1.2}, {"member": "fluoride", "note": "[WO₂F(OH)₂(H₂O)]⁻ + e⁻ ⇌ [WOF(OH)₄]²⁻.", "ωB97M-V": -0.97, "PBE0-D3(BJ)": -1.08, "r²SCAN-D4": -1.36}], "agreement": {"margin": 0.05, "all methods": {"on_each_member's_sign": {"agree": 2, "disagree": 0}, "on_each_pair's_order": {"agree": 1, "disagree": 0}}, "PBE0-D3(BJ) against ωB97M-V": {"on_each_member's_sign": {"agree": 2, "disagree": 0}, "on_each_pair's_order": {"agree": 1, "disagree": 0}, "mean_difference": -0.08, "mean_absolute_difference_as_percent_of_the_mean_size": 8.7, "mean_absolute_difference_in_changes_between_members_as_percent_of_their_mean_size": 60.0}, "r²SCAN-D4 against ωB97M-V": {"on_each_member's_sign": {"agree": 2, "disagree": 0}, "on_each_pair's_order": {"agree": 1, "disagree": 0}, "mean_difference": -0.36, "mean_absolute_difference_as_percent_of_the_mean_size": 39.1, "mean_absolute_difference_in_changes_between_members_as_percent_of_their_mean_size": 60.0}}}, {"quantity": "standard potential against the hydrogen electrode, in V, with no outer waters", "methods_and_checks": ["Single points in def2-TZVPD and SMD water, with any CCSD(T) in a local approximation (DLPNO) and near its basis limit, on B3LYP-D4's structures and vibrations of the lowest forms that a learned potential proposed, at 25 °C. Each species' form was chosen by ωB97M-V, allowing for outer waters, and so needn't be its lowest without them, or in another method. Against 76 potentials that were measured, or follow from measured constants, ωB97M-V's values with no outer waters were 0.47 V off on average (83% of their mean size), with a mean error of +0.43. The other methods' average misses were: PBE0-D3(BJ) 0.36, r²SCAN-D4 0.27, LC-ωPBE-D3(BJ) 0.44, CCSD(T) 0.29 (on 12). Between like-charged cases that differ only in the ion or the ligand, the 104 changes were off by 29% of their measured mean size, and 99% of the 83 of 0.2 V or more had the right sign. Within one oxidation state, the 46 changes were off by 18% of their measured mean size, and 100% of the 35 of 0.2 V or more had the right sign. The check of ωB97M-V, whose marks were 0.3 V, 50% and 85%, was missed."], "members": [{"member": "chloride", "note": "[WO₂Cl(OH)₂(H₂O)]⁻ + e⁻ ⇌ [WOCl(OH)₄]²⁻.", "ωB97M-V": -1.09, "PBE0-D3(BJ)": -1.39, "r²SCAN-D4": -1.59, "LC-ωPBE-D3(BJ)": -1.19}, {"member": "fluoride", "note": "[WO₂F(OH)₂(H₂O)]⁻ + e⁻ ⇌ [WOF(OH)₄]²⁻.", "ωB97M-V": -1.15, "PBE0-D3(BJ)": -1.44, "r²SCAN-D4": -1.66, "LC-ωPBE-D3(BJ)": -1.23}], "agreement": {"margin": 0.05, "all methods": {"on_each_member's_sign": {"agree": 2, "disagree": 0}, "on_each_pair's_order": {"agree": 0, "disagree": 0, "too_close_to_tell": 1}}, "PBE0-D3(BJ) against ωB97M-V": {"on_each_member's_sign": {"agree": 2, "disagree": 0}, "on_each_pair's_order": {"agree": 0, "disagree": 0, "too_close_to_tell": 1}, "mean_difference": -0.295, "mean_absolute_difference_as_percent_of_the_mean_size": 26.3, "mean_absolute_difference_in_changes_between_members_as_percent_of_their_mean_size": 16.7}, "r²SCAN-D4 against ωB97M-V": {"on_each_member's_sign": {"agree": 2, "disagree": 0}, "on_each_pair's_order": {"agree": 1, "disagree": 0}, "mean_difference": -0.505, "mean_absolute_difference_as_percent_of_the_mean_size": 45.1, "mean_absolute_difference_in_changes_between_members_as_percent_of_their_mean_size": 16.7}, "LC-ωPBE-D3(BJ) against ωB97M-V": {"on_each_member's_sign": {"agree": 2, "disagree": 0}, "on_each_pair's_order": {"agree": 0, "disagree": 0, "too_close_to_tell": 1}, "mean_difference": -0.09, "mean_absolute_difference_as_percent_of_the_mean_size": 8.0, "mean_absolute_difference_in_changes_between_members_as_percent_of_their_mean_size": 33.3}}}]}